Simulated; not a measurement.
{"formula": "Rb3K2TlCl6", "space_group": "C2/m", "property": "relaxed structure and formation energy", "method": {"name": "r²SCAN+rVV10", "program": "our DFT code"}, "notes": ["A learned potential took the relaxation's first steps, and DFT finished it. No distortion of lower symmetry was looked for, except any that an order of spins or orbitals brings, so the crystal may be unstable against one.", "The values with spin–orbit coupling rest on a further run, with no atom moved. All the others leave it out. In our tests on six compounds, our DFT code and VASP differed by 0.01 eV per atom on average in the coupling's effect on the formation energy.", "The hull is built from a list of measured and predicted phases of these elements, in the same method. Most of those were relaxed by a learned potential and then loosely by DFT, which in a few left the potential's cell as it was.", "Without spin–orbit coupling, which lowers free atoms of Tl, Pb, Bi and Po, the cohesive energy is too high.", "A label such as Rb1 counts that element's sites, in the structure's order.", "The formation energy is relative to bcc Rb, bcc K, hcp Tl and Cl₂ molecules.", "Our list of phases has no other structure of this formula, so none was compared.", "Without spin–orbit coupling, the gap in r²SCAN+rVV10 of a halide of Tl or Pb is typically about 10% too narrow.", "With spin–orbit coupling a gap in r²SCAN+rVV10 is usually too narrow, so it needn't be nearer the real one than the gap without."], "values": {"formation_energy_eV_per_atom": -2.095, "energy_above_hull_meV_per_atom": 11, "cohesive_energy_eV_per_atom": 3.31, "band_gap_eV": 4.55, "gap_is_direct": false, "least_direct_gap_eV": 4.57, "density_g_per_cm3": 3.16, "volume_Å3_per_atom": 32.95, "magnetic_order": "none", "formation_energy_with_spin_orbit_eV_per_atom": -2.08, "band_gap_with_spin_orbit_eV": 4.26, "least_direct_gap_with_spin_orbit_eV": 4.28, "dimensions_of_bonding": 3, "is_polar": false, "nearest_neighbours_Å": {"K–Cl": 3.14, "Tl–Cl": 3.19, "Rb–Cl": 3.23}, "neighbours": {"Rb1": "6 Cl (4 at 3.23 and 2 at 3.26 Å) [RbCl₆ octahedron]", "Rb2": "6 Cl (2 at 3.25, 2 at 3.26 and 2 at 3.27 Å) [RbCl₆ octahedron]", "K": "6 Cl (2 at 3.14 and 4 at 3.15 Å) [KCl₆ octahedron]", "Tl": "6 Cl (4 at 3.19 and 2 at 3.20 Å) [TlCl₆ octahedron]", "Cl1": "2 K at 3.15 Å, 1 Tl at 3.20 Å and 3 Rb (1 at 3.25 and 2 at 3.26 Å)", "Cl2": "3 K (1 at 3.14 and 2 at 3.15 Å) and 3 Rb (1 at 3.26 and 2 at 3.27 Å)", "Cl3": "1 K at 3.14 Å, 2 Tl at 3.19 Å and 3 Rb (2 at 3.23 and 1 at 3.25 Å)"}, "lowest_mixture_of_other_formulas": [{"formula": "RbCl", "space_group": "Pm-3m", "share_of_atoms": 0.5, "formation_energy_eV_per_atom": -2.282, "structure_is_from": "the Materials Project"}, {"formula": "KCl", "space_group": "Fm-3m", "share_of_atoms": 0.333, "formation_energy_eV_per_atom": -2.288, "structure_is_from": "the Materials Project"}, {"formula": "TlCl", "space_group": "Pm-3m", "share_of_atoms": 0.167, "formation_energy_eV_per_atom": -1.214, "structure_is_from": "the Materials Project"}], "energy_above_that_mixture_meV_per_atom": 11}, "structure": {"cell": {"a": 19.737, "b": 4.531, "c": 9.079, "beta": 103.04}, "sites": [["Rb", "2a", 0, 0, 0], ["Rb", "4i", 0.3352, 0, 0.6655], ["K", "4i", 0.3324, 0, 0.1649], ["Tl", "2c", 0, 0, 0.5], ["Cl", "4i", 0.1664, 0, 0.594], ["Cl", "4i", 0.1693, 0, 0.0773], ["Cl", "4i", 0.4955, 0, 0.2505]], "relaxed_in": "r²SCAN+rVV10", "before_relaxation": {"source": "a calculated one from the Alexandria database", "space_group": "C2/m", "cell": {"a": 20.217, "b": 4.643, "c": 9.284, "beta": 103.22}, "sites": [["Rb", "2a", 0, 0, 0], ["Rb", "4i", 0.3346, 0, 0.6671], ["K", "4i", 0.3326, 0, 0.1663], ["Tl", "2c", 0, 0, 0.5], ["Cl", "4i", 0.1662, 0, 0.5912], ["Cl", "4i", 0.1691, 0, 0.0765], ["Cl", "4i", 0.4965, 0, 0.251]]}}, "notes_on_the_results": {"notes": ["Through its 6 Cl, Tl shares edges with 2 Tl. That count leaves out Rb and K.", "The RbCl in the mixture lies 5 meV per atom below its usual form, which is in space group Fm-3m (COD 9009736).", "No moments survive from a start with parallel spins.", "The band gap is indirect, from the zone-boundary point k = (0.5, 0.5, −0.5) to the zone-boundary point k = (1, 0, −0.5). The least direct gap lies at the zone-boundary point k = (1, 0, −0.5). Here k is in the reciprocal axes of the conventional cell."], "on_the_method": {"known_error": "On compounds with a large volume per atom in our tests, it missed measured formation enthalpies by 0.06 eV per atom and volumes by 1.7% on average. Its competing phases and elements may have used any of our builds. Put on one zero, their energies agreed within 0.13 meV per atom in nine of ten, but about one magnetic run in fifty ended in another state."}}, "run_times": {"relaxation_and_ground_state": ["The learned potential PET-MAD, first guess at the structure, which DFT may not use (12 atoms): 12 s on 4 vCPUs (AMD EPYC).", "Our DFT code, r²SCAN+rVV10 single point, 2 runs (12 atoms): 12 s (25 k-points) and 20 s (24 k-points, spin-polarised) on 4 vCPUs (Intel Xeon).", "Our DFT code, r²SCAN+rVV10 relaxation, 2 runs (12 atoms): 17 s (24 k-points, 6 steps) and 18 s (108 k-points, 2 steps) on 16 vCPUs (Intel Xeon).", "Our DFT code, r²SCAN+rVV10 single point with band energies, 2 runs (12 atoms, 24 k-points): 6 s (bands at 35 k-points) and 18 s (bands at 80 k-points) on 16 vCPUs.", "Our DFT code, r²SCAN+rVV10 single point with band energies (12 atoms, 24 k-points, bands at 15 k-points): 14 s on 4 vCPUs (Intel Xeon).", "Our DFT code, r²SCAN+rVV10+SOC single point with band energies, 2 runs (12 atoms, 25 k-points): 15 s (bands at 10 k-points) and 15 s (with a search for the band edges over many further k-points) on 16 vCPUs (Intel Xeon).", "Together these used 28 vCPU-minutes."]}}